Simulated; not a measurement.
{"formula": "MgSc2O4", "space_group": "Fd-3m", "property": "spin–orbit splittings at the band edges", "method": {"name": "r²SCAN with spin–orbit coupling", "program": "dft", "known_error": "In our tests on 11 semiconductors with no atom heavier than tellurium, r²SCAN's split-off energies were typically 5% under the measured ones (in Carrier and Wei, arXiv:cond-mat/0403409), while its gaps are usually too narrow, and its spin splittings have had only one test against measurement (Sakano et al., arXiv:1205.3005)."}, "notes": ["The bands, and so the gap, were made self-consistent with spin–orbit coupling, with no atom moved.", "The crystal has an inversion, which with time reversal keeps every level twofold, so no band's spins are split.", "The remaining notes are on the crystal's structure and ground state.", "The gap in r²SCAN is typically 20 to 30% too narrow, by our tests."], "values": {"r²SCAN_gap_without_the_coupling_eV": 4.46, "r²SCAN_gap_with_the_coupling_eV": 4.45, "valence_top_at": "Γ", "conduction_bottom_at": "Γ", "valence_split_off_energy_eV": 0.035, "valence_spin_splitting_meV": 0, "valence_spin_splitting_coefficient_α_eV_Å": 0, "conduction_spin_splitting_meV": 0, "conduction_spin_splitting_coefficient_α_eV_Å": 0}, "structure": {"origin_choice": 2, "cell": {"a": 8.747}, "sites": [["Mg", "8a", 0.125, 0.125, 0.125], ["Sc", "16d", 0.5, 0.5, 0.5], ["O", "32e", 0.2589, 0.2589, 0.2589]], "relaxed_in": "r²SCAN", "starting_structure": "a calculated one from the Alexandria database"}, "ground_state": {"method": "r²SCAN", "program": "dft", "energy_above_hull_meV_per_atom": 45, "magnetic_order": "none"}, "notes_on_the_results": {"notes": ["Without the coupling, the valence edge at Γ is a threefold level. With it, the edge there is fourfold, counting spins, and a twofold level lies 35 meV lower, which is the split-off energy.", "Without the coupling, the conduction edge isn't a threefold level that lies clear of the other bands, so it gets no split-off energy."]}, "run_times": {"this_property": ["r²SCAN+SOC single point with band energies (14 atoms, 4×4×4 k-mesh, with a search for the band edges): 16 s on 16 vCPUs (AMD EPYC)."]}}